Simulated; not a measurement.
{"material": "amorphous In₈₀Sn₂₀ oxide", "nominal_atomic_percent": {"In": 30.77, "O": 61.54, "Sn": 7.69}, "how_its_cells_were_made": "The learned potential PET-MAD-S 1.6 cooled 6 melts of about 98 atoms (starting temperature 3300 to 4200 K) at 72 to 240 K/ps, with its pressure corrected to DFT's, to 45% of their starting temperature, and then to 300 K in a few ps. VASP, in r²SCAN+rVV10 without spin, then relaxed each glass's atoms and volume at 0 K. Springs kept the hot anions from pairing. So fast a quench leaves more disorder than a real glass has, and the composition may really crystallise or unmix.", "cell": "Number 2 of 6. One cell's values scatter about the glass's.", "atoms_in_the_cell": {"In": 30, "O": 59, "Sn": 7}, "structure": {"method": "A learned potential's quench, last relaxed in r²SCAN+rVV10 by our DFT code.", "cubic_cell_side_angstrom": 10.859, "positions_angstrom": {"In": [[2.7, 1.62, 2.25], [0.68, 0.84, 5.44], [7.74, 7.21, 8.33], [4.72, 4.3, 2.13], [6.12, 8.79, 5.2], [7.61, 2.68, 1.89], [4.78, 1.47, 5.32], [2.79, 10.14, 7.51], [6.29, 9.96, 8.31], [2.02, 4.39, 10.68], [8.83, 10.74, 3.16], [9.78, 8.27, 5.64], [9.78, 5.14, 0.47], [10.44, 3.12, 3.32], [3.65, 10.14, 10.42], [0.8, 9.98, 1.27], [10.3, 4.76, 7.52], [1.91, 2.33, 8.18], [7.96, 0.74, 5.96], [0.29, 6.66, 3.24], [4.82, 2.18, 10.02], [10.23, 10.01, 8.57], [6.11, 7.59, 0.37], [1.91, 7.15, 6.95], [8.07, 1.67, 9.17], [4.3, 5.45, 8.25], [7.02, 4.68, 10.13], [2.14, 4.1, 5.05], [5.34, 10.61, 2.26], [3.31, 7.43, 1.74]], "O": [[3.32, 0.95, 8.83], [9.58, 1.65, 2.0], [2.53, 6.42, 8.85], [0.5, 4.83, 4.01], [0.12, 6.46, 6.3], [0.66, 3.14, 9.59], [4.67, 8.97, 1.02], [7.97, 6.23, 0.4], [3.32, 5.72, 6.32], [3.98, 3.32, 5.72], [4.33, 9.28, 8.72], [1.31, 1.01, 0.65], [1.27, 8.78, 8.36], [6.44, 8.22, 7.14], [6.43, 3.17, 8.77], [2.84, 0.35, 5.62], [9.39, 8.32, 7.63], [9.02, 2.79, 7.6], [6.03, 3.39, 0.7], [9.21, 7.09, 3.99], [8.74, 4.35, 2.64], [3.5, 3.71, 9.2], [8.69, 3.24, 10.77], [1.4, 2.24, 3.96], [9.69, 0.64, 10.05], [0.8, 0.52, 7.53], [0.56, 9.55, 5.09], [2.19, 10.48, 2.77], [4.92, 6.22, 1.37], [5.84, 10.73, 6.22], [7.3, 8.73, 1.83], [6.24, 4.28, 3.67], [9.97, 9.42, 2.18], [6.24, 6.74, 4.54], [10.44, 8.82, 10.41], [1.0, 3.5, 6.73], [3.51, 5.13, 3.65], [8.29, 10.85, 7.84], [4.63, 9.35, 3.83], [6.29, 0.65, 9.74], [3.17, 8.56, 6.11], [2.04, 7.76, 3.34], [9.61, 1.31, 4.69], [5.82, 6.28, 9.45], [4.22, 0.83, 0.75], [7.08, 0.83, 2.66], [1.93, 6.25, 0.66], [10.77, 5.82, 9.54], [7.53, 8.59, 9.93], [3.18, 3.34, 1.17], [10.34, 6.92, 1.37], [4.52, 1.53, 3.28], [2.17, 8.81, 0.26], [8.16, 9.68, 4.9], [0.3, 3.77, 1.26], [8.32, 5.24, 8.37], [8.6, 4.76, 5.67], [6.73, 2.38, 5.78], [5.89, 5.15, 6.84]], "Sn": [[2.62, 9.43, 4.41], [4.9, 5.16, 5.1], [7.39, 3.83, 7.0], [1.13, 7.42, 9.98], [10.56, 2.11, 0.2], [7.86, 5.58, 4.03], [8.9, 8.26, 0.79]]}}, "density": {"method": "The volume that VASP's r²SCAN+rVV10 gave after the learned potential's quench.", "known_error": "It was 4% from the measured density (root mean square) in 45 oxide glasses and dense films.", "g_per_cm3": 6.77}, "thermal_conductivity": {"method": "Calculated by the harmonic theory of Allen and Feldman, in r²SCAN+rVV10 without spin, by our plane-wave PAW DFT code. That relaxed the cell's atoms again at its volume, to 0.003 eV/Å, and found its force constants by perturbation theory, at 500 eV and Γ. They were interpolated to 4×4×4 wavevectors, with the long-ranged forces of the Born charges. A mode's diffusivity sums its couplings to the others by the heat flux, and we gave that sum's delta function a Gaussian's standard deviation of 1 meV, which is four spacings of the lower half of the modes. The modes have Bose–Einstein statistics, and the structure is frozen at every temperature. Anharmonicity, the long free paths of sound waves, any electrons' heat and a film's interfaces are left out.", "known_error": "It usually reads low, and it failed its check on films. For about 55 bulk oxide glasses at room temperature, it gave a median 0.8 of the measured value, and 0.65 to 1.1 for eight in ten. About a quarter of those were measured as diffusivities, which we multiplied by our own heat capacities. For 19 oxide and nitride films the median was 0.8 too, but that range was 0.5 to 1.6, and it predicted the changes between one laboratory's films no better than assuming none. In–Zn and In–Ga–Zn oxides read 0.45 to 0.75, and no oxide of Hf or Zr could be checked. Other temperatures are nearly unchecked, and the cold values can be much lower still, as Si₃N₄'s was at 100 K.", "at_300_k_w_per_m_k": 0.75, "along_x_y_and_z_at_300_k_w_per_m_k": [0.798, 0.779, 0.673], "by_temperature_w_per_m_k": {"100 K": 0.432, "150 K": 0.559, "200 K": 0.647, "250 K": 0.708, "300 K": 0.75, "400 K": 0.801, "500 K": 0.829, "600 K": 0.845}}, "dielectric_response": {"method": "Perturbation theory in r²SCAN+rVV10 by our DFT code, on a shifted 2×2×2 mesh, with the ions' part from the harmonic modes at Γ. One soft mode can dominate that part in a cell.", "known_error": "These weren't themselves checked against measurements. In 356 oxide cells both constants were a median 2% above those of a method in VASP, whose static constant erred by about 25% against measured oxides. That one was 1.6 to 1.8 times too high for five of nine films with much La or Zr, and only 0.4 to 0.6 of the four highest measured constants, those of Nb₂O₅, SrTa₂O₆, LaLuO₃ and a bismuth borate.", "electronic_dielectric_constant": 4.44, "static_dielectric_constant": 17.0, "mean_born_charges_e": {"In": 3.27, "O": -2.13, "Sn": 3.97}}, "notes_on_the_results": {"remarks": ["2 of the 6 melts showed Bragg peaks at first, and ended amorphous only when cooled again, faster."]}, "run_times": ["r²SCAN+rVV10 relaxation, perturbation theory with a field and Allen–Feldman sums in our DFT code (96 atoms): 765 s on 16 vCPUs (AMD EPYC)."]}